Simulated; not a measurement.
{"formula": "GaIrSe3", "space_group": "P2_1/m", "property": "relaxed structure and formation energy", "method": {"name": "r²SCAN+rVV10", "program": "dft", "known_error": "On layered crystals in our tests, it missed measured formation enthalpies by 0.08 eV per atom and volumes by 1.9% on average. Its competing phases and elements may have used any of our builds. Put on one zero, their energies agreed within 0.13 meV per atom in nine of ten, but about one magnetic run in fifty ended in another state."}, "notes": ["A learned potential took the relaxation's first steps, and DFT finished it. No distortion of lower symmetry was looked for, except any that an order of spins or orbitals brings, so the crystal may be unstable against one.", "The values with spin–orbit coupling rest on a further run, with no atom moved. All the others leave it out.", "The hull is built from a list of measured and predicted phases of these elements, in the same method. Most of those were relaxed by a learned potential and then loosely by DFT, which in a few left the potential's cell as it was.", "In our tests the cohesive energies of 22 transition metals missed by 0.4 eV per atom on average, and a compound carries its elements' errors in proportion.", "A label such as Se1 counts that element's sites, in the structure's order.", "The formation energy is relative to α-Ga, fcc Ir and trigonal Se."], "caution": "Some of these results are doubtful; see the notes after them.", "structure": {"cell": {"a": 6.401, "b": 3.769, "c": 9.602, "beta": 97.42}, "sites": [["Ga", "2e", 0.026, 0.25, 0.2502], ["Ir", "2e", 0.4542, 0.25, 0.8289], ["Se", "2e", 0.1433, 0.25, 0.6485], ["Se", "2e", 0.3968, 0.25, 0.2991], ["Se", "2e", 0.7102, 0.25, 0.0528]], "relaxed_in": "r²SCAN+rVV10", "before_relaxation": {"source": "a calculated one from the Alexandria database", "space_group": "P2_1/m", "cell": {"a": 6.498, "b": 3.829, "c": 10.354, "beta": 98.09}, "sites": [["Ga", "2e", 0.017, 0.25, 0.2407], ["Ir", "2e", 0.4619, 0.25, 0.8382], ["Se", "2e", 0.153, 0.25, 0.6642], ["Se", "2e", 0.39, 0.25, 0.2794], ["Se", "2e", 0.7005, 0.25, 0.0549]]}}, "values": {"formation_energy_eV_per_atom": -0.448, "energy_above_hull_meV_per_atom": 88, "cohesive_energy_eV_per_atom": 4.19, "band_gap_eV": 0.9, "gap_is_direct": false, "least_direct_gap_eV": 1.11, "density_g_per_cm3": 7.21, "volume_Å3_per_atom": 22.97, "magnetic_order": "none", "formation_energy_with_spin_orbit_eV_per_atom": -0.446, "band_gap_with_spin_orbit_eV": 0.88, "least_direct_gap_with_spin_orbit_eV": 1.12, "dimensions_of_bonding": 2, "is_polar": false, "nearest_neighbours_Å": {"Ga–Se": 2.36, "Ir–Se": 2.46}, "neighbours": {"Ga": "4 Se (1 at 2.36, 2 at 2.44 and 1 at 2.59 Å) [GaSe₄, with angles of 87, 101, 114 and 145°]", "Ir": "6 Se (1 at 2.46, 4 at 2.50 and 1 at 2.53 Å) [IrSe₆ octahedron, angles 82 to 100°]", "Se1": "2 Ga at 2.44 Å and 1 Ir at 2.46 Å", "Se2": "1 Ga at 2.36 Å and 2 Ir at 2.50 Å", "Se3": "3 Ir (2 at 2.50 and 1 at 2.53 Å) and 1 Ga at 2.59 Å"}, "shortest_distances_of_other_pairs_Å": {"Ga–Ir": 3.6, "Ir–Ir": 3.77, "Ga–Ga": 3.77}, "lowest_mixture_of_other_formulas": [{"formula": "IrSe2", "space_group": "Pnma", "share_of_atoms": 0.514, "formation_energy_eV_per_atom": -0.414, "structure_is_from": "the Materials Project"}, {"formula": "Ga2Se3", "space_group": "Cc", "share_of_atoms": 0.429, "formation_energy_eV_per_atom": -0.694, "structure_is_from": "the Materials Project"}, {"formula": "IrGa", "space_group": "Pm-3m", "share_of_atoms": 0.057, "formation_energy_eV_per_atom": -0.439, "structure_is_from": "the Materials Project"}], "energy_above_that_mixture_meV_per_atom": 88}, "notes_on_the_results": {"notes": ["Through its 4 Se, Ga shares edges with 2 Ir, and corners with 2 Ga (Ga–Se–Ga 101°) and 3 Ir. Through its 6 Se, Ir shares edges with 2 Ga and 4 Ir, and corners with 3 Ga.", "The strongest bonds, judged by their lengths, form layers, and the shortest contact between those is Se–Se at 3.70 Å.", "Another structure of this formula, one built by analogy with a form of GaRhSe₃, in space group Pnma, lies 64 meV per atom below the crystal. That structure has a formation energy of −0.511 eV per atom and 24.0 Å³ per atom, and is listed with 20 atoms in its primitive cell. On its own mesh of k-points, that structure's gap is 1.6 eV in r²SCAN+rVV10.", "No moments survive from a start with parallel spins.", "The band gap is indirect, from the zone-boundary point k = (0.5, 0, −0.5) to a point near k = (0.01, 0, −0.2). The least direct gap lies at a point near k = (0.5, 0, −0.34). Here k is in the reciprocal axes of the conventional cell.", "At its size, the gap in r²SCAN+rVV10 is typically 20 to 40% too narrow, by our tests, and can be under half the real one."]}, "run_times": {"relaxation_and_ground_state": ["The learned potential PET-MAD, first guess at the structure, which DFT may not use (10 atoms): 10 s on 4 vCPUs (Intel Xeon).", "r²SCAN+rVV10 single point, 2 runs (10 atoms): 7 s (48 k-points) and 14 s (36 k-points, spin-polarised) on 4 vCPUs (AMD EPYC).", "r²SCAN+rVV10 single point (10 atoms, 192 k-points): 11 s on 16 vCPUs (AMD EPYC).", "r²SCAN+rVV10 relaxation, 3 runs (10 atoms): from 11 s (168 k-points, 2 steps) to 13 s (80 k-points, 5 steps) on 16 vCPUs (AMD EPYC), summing to 36 s.", "r²SCAN+rVV10 single point with band energies, 2 runs (10 atoms, 100 k-points): 8 s (bands at 43 k-points) and 13 s (bands at 180 k-points) on 16 vCPUs (AMD EPYC).", "r²SCAN+rVV10 single point with band energies (10 atoms, 100 k-points, bands at 22 k-points): 15 s on 4 vCPUs (AMD EPYC).", "r²SCAN+rVV10+SOC single point with band energies (10 atoms, 48 k-points, bands at 16 k-points): 12 s on 16 vCPUs (AMD EPYC).", "Together these used 24 vCPU-minutes."]}}